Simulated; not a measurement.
{"formula": "HfAuSi", "space_group": "C2/m", "property": "Bader charges", "method": {"name": "r²SCAN, with Bader's analysis of the density", "program": "our DFT code", "known_error": "In our tests on over 100 crystals, our DFT code's and VASP's mean charges of an element differed by 0.01 e in the median, and by about 0.3 e at most, in perchlorates, where our DFT code's match a calculation with all the electrons."}, "notes": ["A Bader charge is not an oxidation state: in a salt it's usually smaller, and in an alloy it also counts how the atoms share the space.", "Our own script averages the atoms' charges, and gives any maximum of the density on a bond between two like atoms of a non-metal or metalloid to those atoms.", "Electrons between the atoms, as in an electride, count as an atom's unless the density has a maximum there.", "The values leave out spin–orbit coupling."], "values": {"mean_charges_e": {"Hf": 1.6, "Au": -1.12, "Si": -0.47}, "mean_basin_volumes_Å3": {"Hf": 14.2, "Au": 21.3, "Si": 15.5}}, "structure": {"cell": {"a": 9.755, "b": 3.93, "c": 6.616, "beta": 126.49}, "sites": [["Hf", "4i", 0.0732, 0, 0.3313], ["Au", "4i", 0.3317, 0, 0.9165], ["Si", "4i", 0.3555, 0, 0.3267]], "relaxed_in": "r²SCAN", "starting_structure": "a calculated one from the Open Quantum Materials Database"}, "ground_state": {"method": "r²SCAN", "program": "our DFT code", "energy_above_hull_meV_per_atom": 12, "magnetic_order": "none"}, "run_times": {"this_property": ["Our DFT code, r²SCAN single point with Bader charges (6 atoms, 980 k-points): 41 s on 4 vCPUs (AMD EPYC)."]}}